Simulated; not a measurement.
{"formula": "NaTlCaCl6", "space_group": "P-31c", "property": "spin–orbit splittings at the band edges", "method": {"name": "r²SCAN with spin–orbit coupling", "program": "dft", "known_error": "In our tests on 11 semiconductors with no atom heavier than tellurium, r²SCAN's split-off energies were typically 5% under the measured ones (in Carrier and Wei, arXiv:cond-mat/0403409), while its gaps are usually too narrow, and its spin splittings have had only one test against measurement (Sakano et al., arXiv:1205.3005)."}, "notes": ["The bands, and so the gap, were made self-consistent with spin–orbit coupling, with no atom moved.", "The crystal has an inversion, which with time reversal keeps every level twofold, so no band's spins are split.", "The remaining notes are on the crystal's structure and ground state.", "The gap of a halide in r²SCAN+rVV10 is typically 25 to 35% too narrow, by our tests."], "structure": {"cell": {"a": 6.785, "c": 12.031}, "sites": [["Na", "2b", 0, 0, 0], ["Tl", "2c", "1/3", "2/3", 0.25], ["Ca", "2d", "2/3", "1/3", 0.25], ["Cl", "12i", 0.0138, 0.3553, 0.1265]], "relaxed_in": "r²SCAN+rVV10", "starting_structure": "a calculated one from the Alexandria database"}, "values": {"r²SCAN_gap_without_the_coupling_eV": 2.82, "r²SCAN_gap_with_the_coupling_eV": 2.83, "valence_top_at": "Γ", "conduction_bottom_at": "Γ", "valence_spin_splitting_meV": 0, "valence_spin_splitting_coefficient_α_eV_Å": 0, "conduction_spin_splitting_meV": 0, "conduction_spin_splitting_coefficient_α_eV_Å": 0}, "ground_state": {"method": "r²SCAN+rVV10", "program": "dft", "energy_above_hull_meV_per_atom": 8, "magnetic_order": "none"}, "notes_on_the_results": {"notes": ["Without the coupling, neither edge is a threefold level that lies clear of the other bands, so no split-off energy is given."]}, "run_times": {"this_property": ["r²SCAN single point, 2 runs (18 atoms): 19 s (32 k-points) and 35 s (108 k-points) on 4 vCPUs (Intel Xeon).", "r²SCAN single point with band energies (18 atoms, 32 k-points, bands at 24 k-points): 10 s on 16 vCPUs (Intel Xeon).", "r²SCAN single point with band energies (18 atoms, 32 k-points, bands at 4 k-points): 17 s on 4 vCPUs (Intel Xeon).", "r²SCAN+SOC single point with band energies (18 atoms, 32 k-points, with a search for the band edges over many further k-points): 41 s on 16 vCPUs (Intel Xeon).", "Together these used 18 vCPU-minutes."]}}